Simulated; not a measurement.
{"formula": "Ba2SeS", "space_group": "R-3m", "property": "point defect", "of": {"defect": "interstitial Ba"}, "method": {"name": "HSE06 supercell at one k-point, with the atoms held where r²SCAN+rVV10 left them after a search in PBEsol, and corrected for its size", "program": "VASP 6.6.1, with our DFT code for the band gap and the permittivities, and pydefect 0.10.1 for the correction"}, "notes": ["Charges from +2 to 0 were calculated, in a supercell of 48 atoms whose images lie 12.2 Å apart. There, at one mean-value k-point, away from Γ, VASP relaxed six defect structures with PBEsol, and then, with r²SCAN+rVV10, the best at each charge that the defect held. A relaxation stops, often at its first step in the second functional, once it is predicted to gain under 4 meV more in the first or 8 meV in the second, and that gain is counted. One that runs out of steps may have up to 50 meV left. The size correction (after Kumagai and Oba) uses a static permittivity of 12.3 to 12.4 by axis.", "Only its likeliest places were calculated, so a lower one may have been missed. Only the nearest neighbours are listed, so longer bonds may be left out.", "The remaining notes are on the crystal's structure and ground state.", "The gap in r²SCAN+rVV10 is typically 20 to 30% too narrow, by our tests."], "caution": "Some of these results are doubtful; see the notes after them.", "values": {"host_band_gap_eV": 2.9, "stable_charges": [2, 1, 0], "further_charges_may_be_stable": true, "transition_levels": [{"charges": "+2/+1", "above_valence_band_eV": null, "below_conduction_band_eV": null}, {"charges": "+1/0", "above_valence_band_eV": null, "below_conduction_band_eV": null}]}, "structure": {"cell": {"a": 4.595, "c": 22.526}, "sites": [["Ba", "6c", 0, 0, 0.2473], ["Se", "3a", 0, 0, 0], ["S", "3b", 0, 0, 0.5]], "relaxed_in": "r²SCAN+rVV10", "starting_structure": "a calculated one from the Alexandria database"}, "ground_state": {"method": "r²SCAN+rVV10", "program": "our DFT code", "energy_above_hull_meV_per_atom": 4, "magnetic_order": "none"}, "notes_on_the_results": {"notes": ["VASP then ran HSE06 on three of the defect's structures and on the perfect cell, with the atoms held. Those are the states that were stable in r²SCAN or might become so, and the hybrid hasn't tested any other charge. The valence-band top is the perfect cell's highest level, moved by r²SCAN's step from its k-point to the true top, and the gap of 2.9 eV is HSE06's by our DFT code.", "A carrier is widely spread in the hybrid. In so small a cell its exchange with itself and the size correction then make its level too deep, so that isn't settled.", "As the Fermi level rises through the gap, the defect's charge goes from +2 to +1, then 0. (+2/+1) isn't settled, and came out 2.54 eV above the valence-band top and 0.36 eV below the conduction-band bottom. (+1/0) isn't settled, and came out 2.79 eV above the valence-band top and 0.12 eV below the conduction-band bottom. No negative state was found to be stable in the gap.", "Counting from the valence-band top, the study from r²SCAN+rVV10's energies, in the same gap, has (+2/+1) at 2.70 eV; (+1/0) not settled.", "At a charge of +2, it has 1 S at 2.85 Å, 3 Se at 2.93 Å and 4 Ba at 3.31 to 3.36 Å. At a charge of +1, with one unpaired electron and 32% of the atoms' spin on four Ba, it has 1 S at 2.86 Å, 3 Se at 2.95 Å and 4 Ba at 3.28 to 3.35 Å. At a charge of 0, it has 1 S at 2.88 Å, 3 Se at 2.96 Å and 4 Ba at 3.26 to 3.33 Å.", "At a charge of +1 and 0 a carrier has a wide orbital, which in so small a cell gains up to 0.08 eV too much by exchange with itself, so it may be bound that much less.", "No run was made at a negative charge, since the search stops where PBEsol shows no level of the defect's own for more electrons, so such a state isn't ruled out.", "HSE06 often makes so wide a gap too narrow, by a few tenths of an eV or, in the widest, by over 2 eV, so levels may lie further from one edge or both than is given, and one just inside the true gap may be missed."], "on_the_method": {"known_error": "This sort of defect wasn't checked systematically, but donors' levels deeper than 0.1 eV were 0.3 eV from measured ones on average, and anion vacancies' 0.5 eV."}}, "run_times": {"this_property": ["Our DFT code, r²SCAN single point, 2 runs (4 atoms): 4 s (64 k-points) and 5 s (256 k-points) on 4 vCPUs (AMD EPYC).", "Our DFT code, r²SCAN single point with band energies, 2 runs (4 atoms, 64 k-points): 5 s (bands at 9 k-points) and 6 s (bands at 48 k-points) on 4 vCPUs (AMD EPYC).", "Our DFT code, HSE06 single point (4 atoms, 64 k-points): 10 s on 16 vCPUs (Intel Xeon).", "Our DFT code, r²SCAN single point with band energies (4 atoms, 196 k-points, bands at 4 k-points): 10 s on 4 vCPUs (Intel Xeon).", "Our DFT code, r²SCAN DFPT Γ-point phonons, permittivity and Born charges with their ground state (4 atoms, 108 k-points, further k-points of its own for the field's response): 57 s on 4 vCPUs (Intel Xeon).", "pydefect, finite-size charge corrections, 8 runs: 2 to 3 s each on 4 vCPUs (AMD EPYC), summing to 18 s.", "Its runs, timed or not, include those on the perfect crystal, and the semilocal search for the defect's structures."]}}